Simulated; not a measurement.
{"property": "capture of carriers at a defect's level", "host": "Hf₀.₅Zr₀.₅O₂ in hafnia's polar orthorhombic form, with Hf and Zr in alternate (001) planes", "formula": "HfZrO4", "space_group": "Pc", "defect": "Ta on a site of Hf next to a vacancy of Hf", "symbol": "Ta_Hf–v_Hf", "level": "(-2/-3)", "series": ["Capture at the levels of Ta_Hf–v_Hf in Hf₀.₅Zr₀.₅O₂ in hafnia's polar orthorhombic form, with Hf and Zr in alternate (001) planes", "Capture at the (-2/-3) level of Ta_Hf in Hf₀.₅Zr₀.₅O₂ in hafnia's polar orthorhombic form, with Hf and Zr in alternate (001) planes, alone and with a neighbouring defect", "Capture at the (-2/-3) level of v_Hf in Hf₀.₅Zr₀.₅O₂ in hafnia's polar orthorhombic form, with Hf and Zr in alternate (001) planes, alone and with a neighbouring defect"], "method": "Every value is calculated by DFT, and not measured, in our plane-wave PAW DFT code. Each is under its method's name: the screened hybrid HSE06; DD-r²SCAN, which is r²SCAN with a share of 1/ε∞ = 0.205 of unscreened exact exchange; the middle-range hybrid HISS; or plain r²SCAN, whose gap is too narrow. The cell has 144 sites, on r²SCAN's lattice, with one mean-value k-point and smooth cutoffs centred on 510 eV (HSE06 and HISS) and 540 eV (DD-r²SCAN and r²SCAN). Each charge's start came from a search of many sites, shapes and spins in r²SCAN and HSE06, on an earlier build. HSE06 relaxed those starts. To find two states that a downhill path joins, one charge's structure is then given the other charge and relaxed. Each method relaxed both states at those spins, and followed each along the line through the minima, with closed shells kept unpolarised. Lower electronic states were searched for at both minima's structures, and not at the other points. The points take a looser SCF tolerance than the default, which moved a test's energy by under 0.2 meV. Where the carrier leaves its orbital on the defect, the difference of the two curves is extended as a straight line. Levels have Kumagai and Oba's correction (Phys. Rev. B 89, 195205), and count from that method's own band edges. The ions beyond the cell are added, as a second vibration that a point charge displaces, to the relaxation energies, Huang–Rhys factors, light, barriers and cross-sections. Cross-sections follow Alkauskas, Yan and Van de Walle (Phys. Rev. B 90, 075202), on each method's anharmonic curves. All take HSE06's electron–phonon coupling with the bands within 26 meV of the edge, uncorrected for the cell's charge, and a point charge's Sommerfeld factor at HSE06's harmonic mean mass. That analysis is by our own code. There is no spin–orbit coupling, dispersion term, vibrational entropy or narrowing of the gap by vibrations.", "lab_check": {"result": "This kind missed most of the marks that were set before it was compared with measurements. Only its levels passed. The figures are HSE06's, mostly for Si, Ge and GaN, and no gate oxide or silicon nitride was checked.", "levels": "Passed in HSE06 and DD-r²SCAN, and missed in the other two. 55 of 57 were found, and missed by 0.13 eV on average (10% of the gap), and by up to 0.67. DD-r²SCAN's missed by 0.13, HISS's by 0.18 and r²SCAN's by 0.28. Differences within a host missed by 0.14 eV, which is 90% of their mean size, though those over 0.2 eV had the right sign in 93% of pairs. The only three in oxides (Ga₂O₃ and ZnO) were all about 0.4 eV too shallow (34 to 71% of their depth). HSE06's gaps of GaN and AlN are 8% too narrow, and the other hybrids' 5 to 16% too wide. Oxides' gaps may be further off.", "relaxation_energies": "Missed. 20 were too large by 0.17 eV on average (53% of the measured mean), as an offset and not a factor, and the other hybrids' were larger still. In GaN about 0.07 eV of that comes from how the measured ones are defined. Changes within a host were good to 28%, and those over 0.1 eV had the right sign in 96% of pairs. Ten phonon energies were 37% too low, largely as they leave out the ions beyond the cell.", "light": "Missed. All 16 energies were too low, by 0.45 eV on average (17%; DD-r²SCAN's missed by 12% and HISS's by 11%) and by up to 1.3 in ZnO, though changes over 0.2 eV within a host all had the right sign. Ten widths in GaN were within 11% on average, but their order was unreliable.", "cross_sections": "Missed badly. 30 of 44 got a value. The 16 that release under three times their relaxation energy were off by a median factor of 10, and by up to 10⁵. The other 14 were off by a median factor of about 6,000, and by up to 10¹⁰ or more, nearly all too low, as were all 7 at attractive centres.", "barriers": "Missed. The cross-sections' own had a value for only 11, which missed by 0.02 eV on average, or as much as their size. Of the 16 classical barriers on the curves, 8 were under 0.1 eV, and the rest were 0.12 to 2.3 eV. So a high barrier or a small cross-section here doesn't show that the real capture is slow."}, "known_error": "A random sample, of 69 levels of 25 defects, was repeated in HSE06 in a cell about twice as large, at one k-point. In gaps over 2 eV the levels moved by 0.3% of the gap on average, the relaxation energies by 1.5% of their mean and the barriers by 5% of theirs. In narrower gaps those were 1.3%, 7% and 27%, the last mostly in a few cases. Cross-sections typically moved under twofold, but at worst by over 10⁵ (in Ge). By the later, fuller set of those repeats, about one in nine distances between the minima, and one in seven Huang–Rhys factors, moved by 10% or more. Searching 26 crossings in all coordinates changed their barriers by about 20% of their mean, and lowered 5 by over 0.1 eV. In a small cell, VASP's HSE06 repeated 172 sums of the two relaxation energies to 0.3% of their mean in the wider gaps, and to 0.5% in the narrower. In one more it ended in another electronic state, and was 55% higher. A barrier that rests on an extended curve is rough. Searching 61 defects again, with three times the random moves, found a lower state at 7 of their 183 stable charges (4%).", "definitions": "Q is the mass-weighted distance along the straight line from the higher charge's minimum (x = 0) to the lower's (x = 1). A charge's relaxation energy is its energy at the other's structure above its own minimum. Its phonon energy is from the cell's curvature along Q about that minimum, and its Huang–Rhys factor counts the phonons in its relaxation. A barrier on the curves is the least classical energy at which the two states meet, with the carrier at its band's edge. Tunnelling or a crossing off the line can make a real activation energy far lower, and a repulsive centre's field adds to it. Marcus's is (released − λ)²/4λ, for the mean relaxation energy λ, where the two are within twofold. A capture is inverted if it releases more than the final charge's relaxation energy. Light's energies are vertical ones, between the level and that band's edge. They're given where they lie in the gap and both charges keep the carrier on the defect, and don't show that it glows. A width is at half height, for a Gaussian. It takes one vibration along the line for all those in the cell, and so is narrower than they would give wherever soft and stiff ones both take part. A cross-section is for direct capture by many phonons alone, into one final structure, and is the coefficient over √(3kT/m), with the density-of-states mass. It leaves out capture through excited or hydrogen-like states, other vibrations, Auger capture and light, so a real one can be far larger. The carrier is taken to be in its band, though many oxides trap holes by themselves. A host's atom between the sites, with an empty site beside it, has sometimes just swung aside by about 1 Å, with its bonds whole. A small v is a vacancy.", "notes_with_values_in_HSE06_unless_they_name_another_method": ["In this host HSE06 traps a hole with no defect, about 0.35 eV from its band's edge. So a defect binds one only by as much as its level is deeper than that.", "Some of these results are doubtful; see the notes after them."], "band_gap_eV": {"HSE06": 5.62, "DD-r²SCAN": 6.33, "HISS": 6.49, "r²SCAN": 4.47}, "level_above_valence_band_eV": {"HSE06": 1.56, "DD-r²SCAN": 2.01, "HISS": 2.19, "r²SCAN": 0.83}, "distance_between_the_minima_u½Å": {"HSE06": 3.39, "DD-r²SCAN": 3.36, "HISS": 3.36, "r²SCAN": 3.24}, "longest_move_of_an_atom_Å": {"HSE06": 0.29, "DD-r²SCAN": 0.29, "HISS": 0.29, "r²SCAN": 0.27}, "part_of_each_relaxation_energy_from_ions_beyond_the_cell_eV": 0.29, "states": [{"charge": -2, "net_spin_μB": 1, "structure_in_HSE06": "One Ta lies on a 7-fold site of Hf, with 7 O at 1.82 to 2.28 Å. A 7-fold site of Hf is empty, 3.75 Å from the Ta.", "relaxation_is_a_rough_one_from_an_extended_curve_in": "r²SCAN", "relaxation_energy_eV": {"HSE06": 1.36, "DD-r²SCAN": 1.54, "HISS": 1.72, "r²SCAN": 1.25}, "phonon_energy_meV": {"HSE06": 31, "DD-r²SCAN": 32, "HISS": 33, "r²SCAN": 29}, "Huang_Rhys_factor": {"HSE06": 38.0, "DD-r²SCAN": 43.0, "HISS": 47.0, "r²SCAN": 36.0}}, {"charge": -3, "net_spin_μB": 0, "structure_in_HSE06": "One Ta lies on a 7-fold site of Hf, with 7 O at 1.82 to 2.27 Å. A 7-fold site of Hf is empty, 3.75 Å from the Ta.", "relaxation_energy_eV": {"HSE06": 1.71, "DD-r²SCAN": 1.73, "HISS": 1.8, "r²SCAN": 1.54}, "phonon_energy_meV": {"HSE06": 33, "DD-r²SCAN": 34, "HISS": 35, "r²SCAN": 33}, "Huang_Rhys_factor": {"HSE06": 46.0, "DD-r²SCAN": 46.0, "HISS": 46.0, "r²SCAN": 42.0}}], "electron_capture": {"reaction": "Ta_Hf–v_Hf(-2) + e⁻ → Ta_Hf–v_Hf(-3)", "centre": "repulsive", "energy_released_eV": {"HSE06": 4.06, "DD-r²SCAN": 4.32, "HISS": 4.31, "r²SCAN": 3.64}, "Marcus's_barrier_eV": {"HSE06": 1.04, "DD-r²SCAN": 1.1, "HISS": 0.92, "r²SCAN": 0.9}, "emitted_light_eV": {"HSE06": 2.35, "DD-r²SCAN": 2.6, "HISS": 2.51, "r²SCAN": 2.1}, "its_width_at_0_K_eV": {"HSE06": 0.61, "DD-r²SCAN": 0.61, "HISS": 0.62, "r²SCAN": 0.59}, "absorbed_light_that_frees_the_carrier_eV": {"HSE06": 5.41, "DD-r²SCAN": 5.87, "HISS": 6.02}, "direct_multiphonon_cross_section_at_300_K_cm²": {"HSE06": "under 1e-24", "DD-r²SCAN": "under 1e-24", "HISS": "under 1e-24", "r²SCAN": "under 1e-24"}, "in_HSE06": {"coupling_eV_per_u½Å": 0.02, "coupling_taken_at": "Ta_Hf–v_Hf(-2)", "Sommerfeld_factor_at_300_K": 0.0004}}, "hole_capture": {"reaction": "Ta_Hf–v_Hf(-3) + h⁺ → Ta_Hf–v_Hf(-2)", "centre": "attractive", "energy_released_eV": {"HSE06": 1.56, "DD-r²SCAN": 2.01, "HISS": 2.19, "r²SCAN": 0.83}, "barrier_rests_on_an_extended_curve_in": "HSE06, DD-r²SCAN, HISS and r²SCAN", "barrier_on_the_curves_eV": {"HSE06": 0.0, "DD-r²SCAN": 0.06, "HISS": 0.04, "r²SCAN": 0.04}, "Marcus's_barrier_eV": {"HSE06": 0.0, "DD-r²SCAN": 0.02, "HISS": 0.03, "r²SCAN": 0.06}, "emitted_light_eV": {"HSE06": 0.2, "DD-r²SCAN": 0.46, "HISS": 0.47}, "absorbed_light_that_frees_the_carrier_eV": {"HSE06": 3.27, "DD-r²SCAN": 3.74, "HISS": 3.99, "r²SCAN": 2.37}, "doubts_on_the_cross_section": "A value over 1.7e-14 cm² passes what s-wave scattering allows at 300 K, so it only shows that the capture is very fast.", "direct_multiphonon_cross_section_at_300_K_cm²": {"HSE06": 7.3e-14, "DD-r²SCAN": 2e-14, "HISS": 2.5e-14, "r²SCAN": 1.7e-14}, "its_range_among_the_hybrids_in_decades": 0.6, "in_HSE06": {"coupling_eV_per_u½Å": 0.009, "coupling_taken_at": "Ta_Hf–v_Hf(-2)", "Sommerfeld_factor_at_300_K": 27.0, "coefficient_at_300_K_cm³_per_s": 5.4e-07, "cross_section_cm²": {"150 K": 1.7e-13, "450 K": 4.3e-14}, "its_activation_energy_near_300_K_eV": -0.03}}, "agreement_between_methods": {"the_level_lies": {"in the gap's lower half": "HSE06, DD-r²SCAN, HISS and r²SCAN"}, "the_lower_barrier_on_the_curves_is": {"the hole's": "HSE06, DD-r²SCAN, HISS and r²SCAN"}, "the_electron's_capture_is": {"inverted": "HSE06, DD-r²SCAN, HISS and r²SCAN"}, "the_hole's_capture_is": {"inverted": "HSE06, DD-r²SCAN and HISS", "not inverted": "r²SCAN"}, "range_of_λ_among_the_hybrids_as_percent_of_its_mean": 14}, "atoms_in_HSE06": {"orbital_that_takes_the_carrier": "By Löwdin's projections at x = 0.5 and one k-point, which can make like atoms differ, it has 68% on O6 (mostly p) and 13% on O15 (mostly p), and 6% on the half of the atoms that is furthest from the defect.", "bonds_and_near_distances_that_change_most_Å_from_-2_to_-3": ["O6–O15 2.23 → 2.50", "O14–Zr1 2.221 → 2.436", "Zr1–O6 2.148 → 1.938", "O12–O6 3.305 → 3.102", "O6–O13 3.369 → 3.519", "Hf1–O6 2.115 → 1.992", "O10–O6 4.120 → 4.005", "Hf1–O18 2.080 → 2.188", "Zr1–O19 2.120 → 2.213", "Zr2–O15 2.167 → 2.082"], "shortest_distances_between_a_vacancy's_neighbours_Å": ["O–O 2.71 → 2.71 (2.53 in the perfect crystal)", "O–O 2.72 → 2.72 (2.53 in the perfect crystal)", "O–O 2.74 → 2.74 (2.53 in the perfect crystal)", "O–O 2.85 → 2.86 (2.54 in the perfect crystal)", "O–O 2.84 → 2.92 (2.72 in the perfect crystal)", "O–O 2.89 → 2.89 (2.66 in the perfect crystal)"], "columns": "atom | place at x = 0, in Å from the defect's middle | move to x = 1, in Å | moments at x = 0 and 1, in μB | Bader charges likewise", "nearest_atoms": ["Ta1 | 1.31 1.33 -0.01 | -0.01 0.01 0.00 | 0.00 0.00 | 3.05 3.05", "O1 | 0.56 -0.11 -0.82 | 0.00 0.01 -0.01 | 0.01 0.00 | -1.20 -1.21", "O2 | 1.79 0.38 1.70 | 0.00 0.00 0.00 | 0.00 0.00 | -1.35 -1.36", "O3 | 2.29 2.66 -1.23 | -0.01 0.00 0.00 | 0.00 0.00 | -1.36 -1.36", "O5 | 3.09 0.43 -0.63 | 0.00 0.00 0.00 | 0.00 0.00 | -1.36 -1.36", "O6 | -2.18 0.64 -0.66 | -0.14 -0.20 -0.16 | 0.78 0.00 | -0.82 -1.27", "O7 | 2.57 2.73 1.26 | 0.00 0.00 0.00 | 0.00 0.00 | -1.39 -1.39", "O8 | -0.27 2.39 -1.27 | -0.01 -0.01 0.03 | 0.00 0.00 | -1.37 -1.38", "O9 | -2.86 -2.37 1.33 | -0.01 -0.01 0.00 | 0.00 0.00 | -1.30 -1.30", "O10 | -0.08 -2.83 -1.36 | -0.01 0.00 0.00 | 0.00 0.00 | -1.34 -1.34", "O11 | 0.00 -2.80 1.38 | 0.00 0.00 -0.01 | 0.00 0.00 | -1.32 -1.32", "O12 | -3.04 -2.46 -1.37 | -0.03 -0.04 0.00 | 0.00 0.00 | -1.32 -1.31", "O13 | -0.80 -0.36 2.25 | 0.00 0.00 0.01 | 0.00 0.00 | -1.27 -1.28", "Zr1 | -1.61 1.37 -2.59 | -0.08 -0.08 0.15 | 0.01 0.00 | 2.72 2.70", "Hf1 | -4.03 1.36 0.08 | 0.13 -0.03 -0.07 | 0.01 0.00 | 2.77 2.75", "O14 | -0.04 2.37 -3.82 | 0.03 0.03 0.00 | 0.00 0.00 | -1.39 -1.39", "O15 | -2.90 2.67 -1.24 | -0.01 0.17 -0.01 | 0.15 0.00 | -1.32 -1.39", "O16 | 0.48 -0.38 4.53 | 0.00 0.00 0.01 | 0.00 0.00 | -1.37 -1.38", "O17 | 1.88 -4.72 1.83 | -0.01 0.00 -0.01 | 0.00 0.00 | -1.37 -1.37", "O18 | -5.36 2.39 1.30 | 0.02 -0.01 -0.02 | 0.00 0.00 | -1.39 -1.40", "O19 | -2.68 2.74 -3.80 | -0.02 -0.02 0.01 | 0.00 0.00 | -1.39 -1.40", "Zr2 | -4.29 3.73 -2.51 | 0.01 0.00 -0.02 | 0.01 0.00 | 2.73 2.73"]}, "curves_in_HSE06": {"columns": "x | Q in u½Å | the cell's energy in eV above its own minimum, of Ta_Hf–v_Hf(-2) | of Ta_Hf–v_Hf(-3). Brackets mark a point that the curve leaves out, as one charge's electrons are changing their state there or before it, and a dash one that wasn't obtained.", "points": ["-1.39 | -4.73 | 2.598 | 7.072", "-1.02 | -3.47 | 1.399 | 5.267", "-0.67 | -2.27 | 0.601 | 3.726", "0.00 | 0.00 | 0.000 | 1.423", "0.25 | 0.85 | 0.082 | 0.817", "0.50 | 1.70 | 0.322 | 0.370", "0.75 | 2.54 | 0.698 | 0.094", "1.00 | 3.39 | (1.072) | 0.000", "1.31 | 4.43 | (1.226) | 0.146", "1.62 | 5.49 | (1.681) | 0.605", "1.94 | 6.57 | (2.471) | 1.402", "2.27 | 7.70 | (3.655) | 2.597"]}, "host_crystal": {"primitive_cell_Å": ["0.0000 5.0511 0.0000", "-0.0077 0.0000 5.0781", "5.2654 0.0000 -0.0080"], "supercell_matrix": [[-2, 1, -1], [1, -2, -1], [-1, -2, 1]], "nearest_image_Å": 12.5, "means_over_directions_in_r²SCAN": {"optical_permittivity": 4.88, "static_permittivity": 23.6, "mean_longitudinal_optical_phonon_meV": 83}, "masses_of_one_band_and_valley_in_HSE06": {"electron": {"density_of_states": 1.8, "harmonic_mean": 1.8}, "hole": {"density_of_states": 2.5, "harmonic_mean": 1.7}}}, "notes_on_the_results": {"notes_with_values_in_HSE06_unless_they_name_another_method": ["Ta_Hf–v_Hf(-2) is never the lowest charge (a negative U), by at least 0.20 eV: -1 and -3 are equal at 1.76 eV from the valence band's edge.", "In HSE06 the carrier changes its orbital on the defect between the minima. The curves keep to one orbital, so barriers beyond that change are less sure."]}, "run_times": ["HSE06 relaxation and search for lower electronic states in our DFT code, 3 runs (143 atoms): 30 to 40 s each on one H100.", "HSE06 in our DFT code: both charges' relaxations, the points of both curves, and the searches for lower electronic states (143 atoms): 273 s on one H100.", "HSE06 relaxation of the perfect supercell, and band edges in the primitive cell, in our DFT code (144 atoms): 24 s on one H200.", "HSE06 electron–phonon couplings with the band edges in our DFT code (143 atoms): 153 s on one H100.", "DD-r²SCAN in our DFT code: both charges' relaxations, the points of both curves, and the searches for lower electronic states (143 atoms): 308 s on one H100.", "DD-r²SCAN relaxation of the perfect supercell, and band edges in the primitive cell, in our DFT code (144 atoms): 24 s on one H200.", "HISS in our DFT code: both charges' relaxations, the points of both curves, and the searches for lower electronic states (143 atoms): 311 s on one H100.", "HISS relaxation of the perfect supercell, and band edges in the primitive cell, in our DFT code (144 atoms): 34 s on one H200.", "r²SCAN in our DFT code: both charges' relaxations, the points of both curves, and the searches for lower electronic states (143 atoms): 850 s on 32 vCPUs (Intel Xeon 6975P-C).", "r²SCAN relaxation of the perfect supercell, and band edges in the primitive cell, in our DFT code (144 atoms): 17 s on 32 vCPUs (AMD EPYC)."]}